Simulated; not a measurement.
{"title": "H₂O breaking the last Si–Si back bond of (*Si)Si(OH)₃, with a second H₂O as the proton's relay, on Si₀.₅Ge₀.₅(100)-(2×1), with one H on each dimer atom (after 2 H₂O), at site 2", "sort": "cleavage of the last back bond", "process": "chemical etching, by neutral molecules or atoms in a vacuum, with no ions, light or solvent", "equation": "(*Si)Si(OH)₃ + H₂O(g) + H₂O(g) → *SiH + H₂O(g) + Si(OH)₄(g)", "notation": "A star marks an atom that is bound to the rest of the solid, a dot a dangling bond, and (g) one molecule or atom in the gas.", "surface": "Si₀.₅Ge₀.₅(100)-(2×1), with one H on each dimer atom. On the reacting Si atom, OH took the place of H. The surface had already been through (*Ge)(*GeH)(*Si)Si(OH) + H₂O(g) → (*Ge)(*Si)Si(OH)₂ + *GeH₂. Then came (*Ge)(*Si)Si(OH)₂ + H₂O(g) → (*Si)Si(OH)₃ + *GeH. Each earlier step gave the lowest such product that a search found, whatever its barrier.", "molecules": ["H₂O, water"], "series": [{"series": "A molecule breaks one of a surface atom's bonds (the etchant: H₂O; the surface: Si₀.₅Ge₀.₅(100)-(2×1), with one H on each dimer atom; the site: 2; the bond: to *Si (a back bond); the atom's end groups: (OH)₃; the atom's bonds to the solid: 1; the earlier steps: 2 × H₂O)", "what_changes": "the proton's relay", "here": "H₂O"}, {"series": "A molecule breaks one of a surface atom's bonds (the etchant: H₂O; the proton's relay: H₂O; the atom's end groups: (OH)₃; the atom's bonds to the solid: 1; the earlier steps: 2 × H₂O; the kind of bond: one to the solid)", "what_changes": "the surface and its site", "here": "Si₀.₅Ge₀.₅(100)-(2×1), with one H on each dimer atom; site 2; (*Si)Si(OH)₃; bond to *Si (a back bond)"}, {"series": "A molecule breaks one of a surface atom's bonds (the etchant: H₂O; the proton's relay: H₂O; the surface: Si₀.₅Ge₀.₅(100)-(2×1), with one H on each dimer atom; the site: 2; the atom's end groups at first: (OH); the kind of bond: one to the solid; the earlier steps' gas: H₂O)", "what_changes": "the number of earlier steps on that atom, and where an atom has unlike bonds the one that breaks", "here": "2, (*Si)Si(OH)₃, bond to *Si (a back bond)"}], "method": {"slab": "The slab was cut from the bulk crystal, with 7 atomic layers and an H-capped back. The lowest 2 layers and their H are held. For this record DFT relaxed all but the 32 held atoms of the slab's 87 (Ge₂₈Si₂₈H₂₈O₃), in a periodic cell of 11.07 by 11.07 Å at 90° (1.22 nm²) that is 27.5 Å high. The cell's sides and the held atoms' places were set beforehand, with our DFT code, another plane-wave PAW code.", "dft": "Plane-wave PAW DFT in VASP 6.6.1, with a cutoff of 500 eV, a 2×2 mesh of k-points shifted from Γ by 0.5 and 0.5 of a step, Gaussian smearing of 0.01 eV and a dipole correction. Each gas is one molecule in a box, at the same cutoff. The PAW datasets are VASP's Ge_GW, H_GW, O_GW_new and Si, whose projectors are applied in real space on slabs. Structures were converged on r²SCAN+rVV10's own forces, to 0.03 eV/Å unless a doubt says otherwise, by our optimiser, in which a learned potential only chooses the next point. Each energy is then a single point from a fresh start, with its total moment held at a whole number. Where a closed shell on a slab had orbitals that polarise easily, or a narrow gap, a start with opposed moments was tried too, and a triplet if that won, if the gap was narrow or, in r²SCAN+rVV10, if one atom had filled and empty levels close together. A molecule with a small gap was tried at other total moments. Other methods began from r²SCAN+rVV10's moments, and on a slab kept an open shell's total. The lowest state is given, and that search can miss a lower one. The values in HSE06-D3(BJ), rev-vdW-DF2 and RPBE are such single points on r²SCAN+rVV10's structures, and not those methods' own minima or saddles. RPBE has no dispersion term, so can put a state that dispersion binds, as it does a large adsorbed molecule, far too high. Short launches in RPBE start each run, seed its spins, and print the charges of r²SCAN+rVV10's orbitals, which they then hold still. Their energies and forces, of which VASP can warn, aren't used. HSE06's exact exchange is on VASP's coarser grid (PRECFOCK = Fast), which by an estimate puts about 1% of such cases off by 0.02 to 0.05 eV, or over 10% of a small value.", "search": "Paths were searched with the potential PET-MAD (PET-MAD-S 1.6, learned from r²SCAN without spin), with D3(BJ) added. From 1 choice of reacting atoms it relaxed 179 poses with the bonds half made, tried to climb from 28 of them to saddles, and drove the bonds from 42 other starts, and found 5 paths, repeats included. 3 of the lowest paths were then tried in DFT. The record gives one that runs downhill from the gas if there is one, and otherwise the lowest, preferring those without side reactions. Each saddle has a negative curvature in DFT, and was followed down on both sides. A lower path, or another reaction altogether, may exist. Any barrier between the gas and the path's start wasn't searched for in DFT. Beside those counts, a second search from 39 new starts, with another learned potential, offered DFT no further path. The lowest product was also sought by a second search, from new starts. Adsorbed forms were then sought again, by 238 relaxations on PET-MAD, this time also keeping those in which a proton passes to a base. DFT relaxed none of the new forms.", "clusters": "A value “on a cluster” is the slab's in HSE06-D3(BJ), plus the named method's less HSE06-D3(BJ)'s on H16GeO5Si4, which is cut from each structure around the reacting atoms, with H on its 8 cut bonds. A gas is its own cluster. Those runs are PySCF's, all-electron and scalar-relativistic (X2C), with density fitting and no counterpoise correction. The functionals are in x2c-TZVPPall with added diffuse functions, and the VV10 and rVV10 terms are evaluated on densities that were converged without them. CCSD(T) is on restricted Hartree–Fock orbitals in x2c-TZVPPall, with a frozen core, and without the empty natural orbitals that MP2 and HSE06 hardly fill. MP2 adds those orbitals and the step to x2c-QZVPPall with diffuse functions, without extrapolating. Whatever the cluster leaves out, such as most of a molecule's binding by dispersion, stays the hybrid's. As a test of the cut, the change from r²SCAN+rVV10 to HSE06-D3(BJ) in the barrier differs by 0.04 eV between cluster and slab, or 4% of that value. In six steps of deposition, ωB97M-V's values on a cluster lay a mean 0.07 eV (6%) from its values on the whole slab in our DFT code, mostly binding more, and 0.19 eV (25%) for one adsorption.", "zero_point_terms": "They are harmonic, from the vibrations of 18 atoms at and around the reacting bonds, with all the others held. DFT's are from central differences of 0.03 Å, which soften the turning of an X–H, so that a free H₂'s or HF's reads up to about 200i cm⁻¹. "}, "known_errors": ["Where 17 saddles from the same search were set against experiments, mostly for small molecules on silicon and metals, r²SCAN+rVV10's energy from the gas was off by 0.38 eV on average (70% of their mean size), and too low in 16. Against seven measured activation energies of eliminations from silanes, halodisilanes and germanes in the gas, r²SCAN+rVV10 with zero-point terms was off by 0.18 eV on average (8%), and missed our mark on the changes between like reactions (0.28 eV off, or about 100% of their mean size). On those molecules ωB97M-V (7%) and CCSD(T) (5%) met our marks. The highest step of one atom's removal didn't predict the measured activation energies of eight whole etches of Si and SiO₂, and missed our mark. Three of those, all by halogens or their atoms, had a stage for which no path to a stable product was found, and the other five were off by 0.8 eV on average (about 80%). These checks, and any counts of repeated searches, are from calculations in our DFT code, another code. The quickest 26 of 28 steps that were searched afresh in both codes had the same sort of outcome, though in one a search found only a part of the path. Their r²SCAN+rVV10 barriers and other energies differed by a mean 0.018 eV (under 2%), and by at most 0.05 eV but for two reaction energies (0.13 and 0.28 eV), whose searches probably found different products. The other 2 weren't compared.", "In a random 44 steps with a whole barrier, a harder search from another seed moved that by a mean 0.04 eV (3%), and lowered no highest saddle by over 0.05 eV, but in two it found only a barrier 0.3 or 0.5 eV (5 or 48%) higher. Of eight with a partial or stray path, it lowered one by 1.05 eV (75% of those barriers' mean). Of 11 with no barrier, it gave a saddle in one. ", "Energies are electronic ones, extrapolated to no smearing, with no zero-point, thermal or entropy terms and no spin–orbit coupling. They hold for this slab and coverage, and the slab's size wasn't varied for this case.", "A lower adsorbed form may still lie nearby. ", "A surface that earlier steps prepared may not be in its lowest form. ", "The earlier steps leave the group in a pit, where its neighbours' new atoms can press on it, and its leaving relieves that strain. "], "doubts": ["The alloy is one random arrangement, with each layer half Ge and every dimer Si–Ge, whereas Ge gathers at a real face."], "reacting_bonds": {"mechanism_searched": "The reacting Si atom gains OH, and the Si atom from which it parts gains H. The proton goes by way of a second H₂O, which takes it and gives up one of its own.", "site_and_mechanism": "by a relay", "bonds_to_form": ["Si49–O88", "O91–H89", "Si42–H92"], "bonds_to_break": ["O88–H89", "O91–H92", "Si49–Si42"]}, "outcome": "Three saddles were found on the path.", "values": [{"quantity": "barrier", "definition": "The energy of saddle 2 less that of the path's start. It's the path's largest rise from a minimum to a later saddle.", "eV": {"r²SCAN+rVV10": 1.02, "CCSD(T) on a cluster": 1.15, "HSE06-D3(BJ)": 1.06, "rev-vdW-DF2": 1.04, "RPBE": 1.03, "ωB97M-V on a cluster": 1.03}, "agreement": "The slab's 3 methods with dispersion span 0.04 eV, or 4% of r²SCAN+rVV10's value.", "zero_point_term_to_add_eV": {"r²SCAN+rVV10": -0.08}}, {"quantity": "saddle's energy from the gas", "definition": "The energy of saddle 2 less that of the reactants apart. It's negative where the saddle lies below the gas's level.", "eV": {"r²SCAN+rVV10": -0.02, "CCSD(T) on a cluster": 0.28, "HSE06-D3(BJ)": 0.11, "rev-vdW-DF2": 0.06, "RPBE": 0.63, "ωB97M-V on a cluster": 0.12}, "agreement": "The slab's 3 methods with dispersion lie on both sides of zero, and span 0.13 eV.", "zero_point_term_to_add_eV": {"r²SCAN+rVV10": 0.13}}, {"quantity": "reverse barrier", "definition": "The energy of saddle 2 less that of the path's end. It's the largest such rise on the way back from the path's end.", "eV": {"r²SCAN+rVV10": 1.92, "CCSD(T) on a cluster": 2.17, "HSE06-D3(BJ)": 1.82, "rev-vdW-DF2": 1.77, "RPBE": 2.07, "ωB97M-V on a cluster": 2.06}, "agreement": "The slab's 3 methods with dispersion span 0.15 eV, or 8% of r²SCAN+rVV10's value.", "zero_point_term_to_add_eV": {"r²SCAN+rVV10": 0.08}}, {"quantity": "adsorption energy", "definition": "The energy of the path's start less that of the reactants apart. It's negative where the gas binds, before it reacts. Only places near the reacting sites were searched.", "eV": {"r²SCAN+rVV10": -1.04, "CCSD(T) on a cluster": -0.87, "HSE06-D3(BJ)": -0.95, "rev-vdW-DF2": -0.98, "RPBE": -0.4, "ωB97M-V on a cluster": -0.91}, "agreement": "The slab's 3 methods with dispersion agree on the sign, and span 0.09 eV, or 9% of r²SCAN+rVV10's value. RPBE, without dispersion, has the same sign as r²SCAN+rVV10.", "zero_point_term_to_add_eV": {"r²SCAN+rVV10": 0.21}}, {"quantity": "reaction energy", "definition": "The energy of the products apart less that of the reactants apart. It's negative where the step releases energy. The surface after was relaxed from this path's end, and may not be in its lowest form.", "eV": {"r²SCAN+rVV10": -1.14, "CCSD(T) on a cluster": -1.14, "HSE06-D3(BJ)": -0.92, "rev-vdW-DF2": -0.98, "RPBE": -1.7, "ωB97M-V on a cluster": -1.14}, "agreement": "The slab's 3 methods with dispersion agree on the sign, and span 0.22 eV, or 19% of r²SCAN+rVV10's value. RPBE, without dispersion, has the same sign as r²SCAN+rVV10.", "zero_point_term_to_add_eV": {"r²SCAN+rVV10": -0.01}}, {"quantity": "reaction energy before anything leaves", "definition": "The energy of the path's end less that of the reactants apart.", "eV": {"r²SCAN+rVV10": -1.94, "CCSD(T) on a cluster": -1.89, "HSE06-D3(BJ)": -1.71, "rev-vdW-DF2": -1.71, "RPBE": -1.44, "ωB97M-V on a cluster": -1.94}, "agreement": "The slab's 3 methods with dispersion agree on the sign, and span 0.23 eV, or 12% of r²SCAN+rVV10's value. RPBE, without dispersion, has the same sign as r²SCAN+rVV10.", "zero_point_term_to_add_eV": {"r²SCAN+rVV10": 0.06}}, {"quantity": "desorption energy of what leaves", "definition": "The energy of the products apart less that of the path's end. It includes the surface's relaxation afterwards, and no barrier to it was searched for.", "eV": {"r²SCAN+rVV10": 0.8, "CCSD(T) on a cluster": 0.75, "HSE06-D3(BJ)": 0.78, "rev-vdW-DF2": 0.73, "RPBE": -0.26, "ωB97M-V on a cluster": 0.79}, "agreement": "The slab's 3 methods with dispersion agree on the sign, and span 0.07 eV, or 9% of r²SCAN+rVV10's value. RPBE, without dispersion, has the opposite sign to r²SCAN+rVV10.", "zero_point_term_to_add_eV": {"r²SCAN+rVV10": -0.06}}], "rate_constants": {"about": "log₁₀ of rates in s⁻¹ over one saddle at one site, by harmonic transition-state theory. Each takes its method's energies, and r²SCAN+rVV10's quantum vibrations of the atoms that the zero-point terms cover, with those under 50 cm⁻¹ raised to that. The spread is that of the methods with dispersion. It isn't the whole error, since tunnelling, other paths, anharmonic motion and the other atoms' entropy are left out. None is given where a barrier is too low for the theory, or from a molecule that the method binds by under 3kT. They haven't been checked against measurements, and aren't rates of growth or etching.", "tables": [{"of": "From the path's start over saddle 2. The molecule can desorb instead, so this doesn't rank gases by how readily they react.", "rates": [{"celsius": 25, "log10_per_second": {"r²SCAN+rVV10": -3.7, "CCSD(T) on a cluster": -5.9, "HSE06-D3(BJ)": -4.4, "rev-vdW-DF2": -4.0, "RPBE": -3.8, "ωB97M-V on a cluster": -3.8}, "spread_in_decades": 2.2}, {"celsius": 250, "log10_per_second": {"r²SCAN+rVV10": 3.1, "CCSD(T) on a cluster": 1.9, "HSE06-D3(BJ)": 2.7, "rev-vdW-DF2": 3.0, "RPBE": 3.1, "ωB97M-V on a cluster": 3.1}, "spread_in_decades": 1.2}, {"celsius": 600, "log10_per_second": {"r²SCAN+rVV10": 6.8, "CCSD(T) on a cluster": 6.0, "HSE06-D3(BJ)": 6.5, "rev-vdW-DF2": 6.7, "RPBE": null, "ωB97M-V on a cluster": 6.7}, "spread_in_decades": 0.8}]}, {"of": "Backwards from the path's end over saddle 2. The molecule can desorb instead, so this doesn't rank gases by how readily they react.", "rates": [{"celsius": 25, "log10_per_second": {"r²SCAN+rVV10": -23.2, "CCSD(T) on a cluster": -27.4, "HSE06-D3(BJ)": -21.5, "rev-vdW-DF2": -20.7, "RPBE": null, "ωB97M-V on a cluster": -25.5}, "spread_in_decades": 6.7}, {"celsius": 250, "log10_per_second": {"r²SCAN+rVV10": -9.1, "CCSD(T) on a cluster": -11.5, "HSE06-D3(BJ)": -8.2, "rev-vdW-DF2": -7.7, "RPBE": null, "ωB97M-V on a cluster": -10.4}, "spread_in_decades": 3.8}, {"celsius": 600, "log10_per_second": {"r²SCAN+rVV10": -1.8, "CCSD(T) on a cluster": -3.2, "HSE06-D3(BJ)": -1.2, "rev-vdW-DF2": -0.9, "RPBE": null, "ωB97M-V on a cluster": -2.6}, "spread_in_decades": 2.3}]}]}, "notes": ["Where two minima follow each other on the path, the saddle between them wasn't located. They can differ in conformation or in bonding.", "A separate search over sites and conformers found no product of this equation alone that lies more than 0.05 eV below this path's."], "states": {"about": "All of these are r²SCAN+rVV10's, unless a key names another method. An atom's number is its place in the cell, and a bonded neighbour is any atom within about 1.3 times the sum of the covalent radii, which at a saddle can be a mere contact. Energies count from the surface before the step, with any arriving gas far away. An imaginary wavenumber is from DFT's curvature along a direction that the optimiser's model gave, so its size is roughly a lower limit. Stiff vibrations are the harmonic ones above 1300 cm⁻¹, of the atoms around the reacting bonds alone. A slab's gap and edges are those of the whole thin slab at its k-points, surface states and underside included, so they aren't the material's own. Those points omit Γ, so they can overstate even the slab's gap, and serve only to compare states. Where a molecule has no bound empty level, its LUMO is a state of its box. The dipole is the whole cell's, and is positive where its positive end is on top. Bader's charges are left out where their basins were doubtful, and on a slab with covalent bonds between like atoms, where their signs can mislead. Hirshfeld's are on another scale, and are usually several times smaller. ", "in_order": [{"state": "the surface before the step", "is": "a minimum", "lengths_Å": {"Si49–Si42": 2.36}, "stiff_vibrations_per_cm": [2045, 3705, 3708, 3798], "bonded_neighbours_Å": {"Si42": "Si49 2.36, Si34 2.37, Si37 2.40, Ge50 2.42", "Si49": "O85 1.63, O80 1.64, O82 1.65, Si42 2.36"}, "hirshfeld_charges_e": {"Si42": 0.0, "Si49": 0.4}, "gap_eV": {"r²SCAN+rVV10": 1.79, "HSE06-D3(BJ)": 2.19}, "band_edges_from_the_vacuum_eV": {"r²SCAN+rVV10": {"highest_filled": -5.15, "lowest_empty": -3.36}, "HSE06-D3(BJ)": {"highest_filled": -5.43, "lowest_empty": -3.24}}, "dipole_e_Å": -0.05}, {"state": "the first arriving gas", "is": "a molecule of H₂O", "lengths_Å": {"O88–H89": 0.96}, "stiff_vibrations_per_cm": [1629, 3778, 3882], "bonded_neighbours_Å": {"O88": "H89 0.96, H90 0.96", "H89": "O88 0.96"}, "hirshfeld_charges_e": {"O88": -0.31, "H89": 0.15}, "homo_lumo_gap_eV": {"r²SCAN+rVV10": 7.19, "HSE06-D3(BJ)": 7.95}}, {"state": "the second arriving gas", "is": "a molecule of H₂O", "lengths_Å": {"O91–H92": 0.96}, "stiff_vibrations_per_cm": [1629, 3778, 3882], "bonded_neighbours_Å": {"O91": "H92 0.96, H93 0.96", "H92": "O91 0.96"}, "hirshfeld_charges_e": {"O91": -0.31, "H92": 0.15}, "homo_lumo_gap_eV": {"r²SCAN+rVV10": 7.19, "HSE06-D3(BJ)": 7.95}}, {"state": "the path's start", "is": "a minimum", "energy_eV": -1.04, "lengths_Å": {"Si49–O88": 3.66, "O91–H89": 1.75, "Si42–H92": 5.12, "O88–H89": 0.99, "O91–H92": 0.97, "Si49–Si42": 2.35}, "bonded_neighbours_Å": {"Si42": "Si49 2.35, Si34 2.37, Si37 2.39, Ge50 2.41", "Si49": "O85 1.62, O82 1.65, O80 1.66, Si42 2.35", "O88": "H90 0.96, H89 0.99", "H89": "O88 0.99", "O91": "H93 0.97, H92 0.97", "H92": "O91 0.97"}, "hirshfeld_charges_e": {"Si42": 0.0, "Si49": 0.4, "O88": -0.24, "H89": 0.12, "O91": -0.26, "H92": 0.14}, "gap_eV": {"r²SCAN+rVV10": 1.79, "HSE06-D3(BJ)": 2.19}, "dipole_e_Å": -0.02}, {"state": "saddle 1", "is": "a saddle", "energy_eV": -0.19, "lengths_Å": {"Si49–O88": 2.42, "O91–H89": 1.82, "Si42–H92": 5.74, "O88–H89": 0.98, "O91–H92": 0.96, "Si49–Si42": 2.45}, "angles_deg": {"H89–O88–Si49": 109, "Si42–Si49–O88": 171, "O88–H89–O91": 154, "H92–O91–H89": 117, "O91–H92–Si42": 77, "Si49–Si42–H92": 39}, "bonded_neighbours_Å": {"Si42": "Si34 2.39, Si37 2.41, Si49 2.45, Ge50 2.42", "Si49": "O85 1.64, O82 1.64, O80 1.66, Si42 2.45", "O88": "H90 0.96, H89 0.98", "H89": "O88 0.98", "O91": "H92 0.96, H93 0.97", "H92": "O91 0.96"}, "hirshfeld_charges_e": {"Si42": -0.02, "Si49": 0.43, "O88": -0.24, "H89": 0.12, "O91": -0.27, "H92": 0.16}, "gap_eV": {"r²SCAN+rVV10": 1.77, "HSE06-D3(BJ)": 2.17}, "dipole_e_Å": -0.07}, {"state": "intermediate 1", "is": "a minimum", "energy_eV": -0.26, "lengths_Å": {"Si49–O88": 1.99, "O91–H89": 1.65, "Si42–H92": 5.66, "O88–H89": 1.0, "O91–H92": 0.96, "Si49–Si42": 2.56}}, {"state": "intermediate 2", "is": "a minimum", "energy_eV": -0.27, "lengths_Å": {"Si49–O88": 1.98, "O91–H89": 1.65, "Si42–H92": 5.16, "O88–H89": 1.0, "O91–H92": 0.96, "Si49–Si42": 2.56}}, {"state": "saddle 2", "is": "a saddle", "energy_eV": -0.02, "lengths_Å": {"Si49–O88": 1.75, "O91–H89": 1.31, "Si42–H92": 4.56, "O88–H89": 1.14, "O91–H92": 0.98, "Si49–Si42": 3.37}, "angles_deg": {"H89–O88–Si49": 106, "Si42–Si49–O88": 149, "O88–H89–O91": 171, "H92–O91–H89": 105, "O91–H92–Si42": 123, "Si49–Si42–H92": 45}, "bonded_neighbours_Å": {"Si42": "Si37 2.37, Si34 2.40, Ge50 2.42", "Si49": "O85 1.61, O82 1.62, O80 1.62, O88 1.75", "O88": "H90 0.97, H89 1.14, Si49 1.75", "H89": "O88 1.14", "O91": "H93 0.98, H92 0.98", "H92": "O91 0.98"}, "hirshfeld_charges_e": {"Si42": -0.1, "Si49": 0.55, "O88": -0.16, "H89": 0.13, "O91": -0.16, "H92": 0.16}, "gap_eV": {"r²SCAN+rVV10": 1.39, "HSE06-D3(BJ)": 1.77}, "dipole_e_Å": 0.77}, {"state": "intermediate 3", "is": "a minimum", "energy_eV": -0.35, "lengths_Å": {"Si49–O88": 1.69, "O91–H89": 1.08, "Si42–H92": 3.74, "O88–H89": 1.38, "O91–H92": 1.01, "Si49–Si42": 4.01}}, {"state": "intermediate 4", "is": "a minimum", "energy_eV": -0.38, "lengths_Å": {"Si49–O88": 1.69, "O91–H89": 1.08, "Si42–H92": 3.63, "O88–H89": 1.38, "O91–H92": 1.02, "Si49–Si42": 4.3}}, {"state": "saddle 3", "is": "a saddle", "energy_eV": -0.28, "lengths_Å": {"Si49–O88": 1.7, "O91–H89": 1.11, "Si42–H92": 2.79, "O88–H89": 1.33, "O91–H92": 0.99, "Si49–Si42": 4.35}, "angles_deg": {"H89–O88–Si49": 113, "Si42–Si49–O88": 96, "O88–H89–O91": 175, "H92–O91–H89": 110, "O91–H92–Si42": 159, "Si49–Si42–H92": 53}, "bonded_neighbours_Å": {"Si42": "Si37 2.38, Si34 2.39, Ge50 2.42", "Si49": "O80 1.60, O85 1.61, O82 1.62, O88 1.70", "O88": "H90 0.96, Si49 1.70", "H89": "O91 1.11", "O91": "H92 0.99, H93 0.99, H89 1.11", "H92": "O91 0.99"}, "hirshfeld_charges_e": {"Si42": -0.1, "Si49": 0.56, "O88": -0.2, "H89": 0.14, "O91": -0.1, "H92": 0.16}, "gap_eV": {"r²SCAN+rVV10": 1.42, "HSE06-D3(BJ)": 1.8}, "dipole_e_Å": 0.69}, {"state": "the path's end", "is": "a minimum", "energy_eV": -1.94, "lengths_Å": {"Si49–O88": 1.64, "O91–H89": 0.97, "Si42–H92": 1.48, "O88–H89": 1.98, "O91–H92": 2.88, "Si49–Si42": 5.09}, "bonded_neighbours_Å": {"Si42": "H92 1.48, Si37 2.36, Si34 2.37, Ge50 2.39", "Si49": "O85 1.62, O82 1.63, O80 1.63, O88 1.64", "O88": "H90 0.96, Si49 1.64", "H89": "O91 0.97", "O91": "H93 0.97, H89 0.97", "H92": "Si42 1.48"}, "hirshfeld_charges_e": {"Si42": 0.07, "Si49": 0.56, "O88": -0.27, "H89": 0.11, "O91": -0.28, "H92": -0.07}, "gap_eV": {"r²SCAN+rVV10": 1.83, "HSE06-D3(BJ)": 2.23}, "dipole_e_Å": 0.12}, {"state": "the surface after the step", "is": "a minimum", "lengths_Å": {"Si42–H92": 1.49}, "stiff_vibrations_per_cm": [2093, 2182], "bonded_neighbours_Å": {"Si42": "H92 1.49, Si37 2.35, Si34 2.37, Ge50 2.39", "H92": "Si42 1.49"}, "hirshfeld_charges_e": {"Si42": 0.06, "H92": -0.07}, "gap_eV": {"r²SCAN+rVV10": 1.83, "HSE06-D3(BJ)": 2.23}, "band_edges_from_the_vacuum_eV": {"r²SCAN+rVV10": {"highest_filled": -5.07, "lowest_empty": -3.24}, "HSE06-D3(BJ)": {"highest_filled": -5.29, "lowest_empty": -3.06}}, "dipole_e_Å": 0.01}, {"state": "the first leaving gas", "is": "a molecule of H₂O", "lengths_Å": {"O91–H89": 0.96}, "stiff_vibrations_per_cm": [1630, 3779, 3883], "bonded_neighbours_Å": {"H89": "O91 0.96", "O91": "H89 0.96, H93 0.96"}, "hirshfeld_charges_e": {"H89": 0.15, "O91": -0.31}, "homo_lumo_gap_eV": {"r²SCAN+rVV10": 7.19, "HSE06-D3(BJ)": 7.95}}, {"state": "the second leaving gas", "is": "a molecule of SiH₄O₄", "lengths_Å": {"Si49–O88": 1.63}, "stiff_vibrations_per_cm": [3856, 3859, 3862, 3864], "bonded_neighbours_Å": {"Si49": "O82 1.63, O88 1.63, O85 1.63, O80 1.63", "O88": "H90 0.96, Si49 1.63"}, "hirshfeld_charges_e": {"Si49": 0.55, "O88": -0.31}, "homo_lumo_gap_eV": {"r²SCAN+rVV10": 7.2, "HSE06-D3(BJ)": 7.92}}]}, "structures": {"about": "Positions in Å of the reacting groups and the atoms that hold them, with the vacuum along +z. The minima and saddles are r²SCAN+rVV10's. The slab is periodic in its plane, so two bonded atoms may be printed a cell apart.", "the path's start": "Si34 5.55 8.37 12.63; Si37 8.16 5.50 12.51; Si42 6.95 6.99 13.95; Si49 5.66 6.75 15.90; Ge50 8.89 7.86 15.09; O80 5.74 8.23 16.64; H81 6.63 8.55 16.82; O82 6.28 5.72 17.04; H84 6.60 4.85 16.74; O85 4.08 6.54 15.62; H87 3.50 6.18 16.35; O88 2.60 5.73 17.64; H89 3.22 6.09 18.32; H90 2.56 4.78 17.79; O91 4.59 6.88 19.08; H92 5.32 6.32 18.75; H93 4.73 7.70 18.58", "saddle 1": "Si34 5.57 8.35 12.66; Si37 8.15 5.52 12.55; Si42 6.91 6.95 14.05; Si49 5.67 6.85 16.16; Ge50 8.91 7.84 15.10; O80 5.89 8.44 16.59; H81 6.41 8.95 15.96; O82 6.46 5.76 17.10; H84 7.02 5.14 16.63; O85 4.08 6.60 15.84; H87 3.93 5.97 15.12; O88 4.59 7.06 18.32; H89 5.18 7.57 18.92; H90 4.61 6.16 18.65; O91 6.41 8.86 19.30; H92 7.29 8.56 19.55; H93 6.43 8.91 18.33", "saddle 2": "Si34 5.61 8.27 12.68; Si37 8.19 5.56 12.48; Si42 6.85 6.74 14.04; Si49 5.60 6.80 17.17; Ge50 8.78 7.80 15.05; O80 5.53 8.25 16.45; H81 5.49 8.24 15.48; O82 6.98 5.99 17.39; H84 7.29 5.44 16.65; O85 4.26 5.92 17.13; H87 4.17 5.28 16.41; O88 5.57 7.54 18.76; H89 6.23 8.47 18.68; H90 5.88 6.96 19.47; O91 6.97 9.51 18.40; H92 7.68 9.15 17.82; H93 6.42 10.01 17.77", "saddle 3": "Si34 5.61 8.30 12.67; Si37 8.16 5.56 12.51; Si42 6.85 6.81 14.06; Si49 4.18 5.89 17.37; Ge50 8.82 7.79 15.07; O80 4.19 6.59 15.93; H81 5.01 6.52 15.35; O82 5.19 4.65 17.60; H84 5.88 4.46 16.95; O85 2.71 5.54 17.94; H87 2.30 4.72 17.63; O88 4.67 7.19 18.35; H89 5.38 8.09 17.69; H90 4.89 7.02 19.27; O91 6.03 8.78 17.11; H92 6.50 8.28 16.40; H93 5.56 9.55 16.71", "the path's end": "Si34 5.54 8.33 12.65; Si37 8.25 5.53 12.42; Si42 7.03 6.93 13.86; Si49 5.04 5.13 18.19; Ge50 8.84 7.80 15.15; O80 3.87 5.85 17.31; H81 3.80 5.54 16.39; O82 5.29 3.60 17.69; H84 6.05 3.44 17.11; O85 4.64 5.15 19.76; H87 3.95 4.56 20.05; O88 6.39 6.05 18.02; H89 6.07 7.66 16.91; H90 7.07 5.98 18.70; O91 5.56 8.30 16.40; H92 6.27 6.04 14.77; H93 4.65 8.09 16.65"}, "run_times": ["relaxations with the learned potential PET-MAD and D3(BJ), 2 runs (81 to 87 atoms): 56 to 306 s each on 8 vCPUs (AMD EPYC).", "search for the lowest product with the learned potential PET-MAD and D3(BJ), 4 runs (84 to 93 atoms): 83 to 425 s each on 16 vCPUs (AMD EPYC, Intel Xeon).", "search for the step's paths with the learned potential PET-MAD and D3(BJ) (93 atoms): 6,384 s on 16 vCPUs (Intel Xeon).", "starts for a second search with the learned potential PET-MAD and D3(BJ) (93 atoms): 549 s on 8 vCPUs (AMD EPYC).", "searches for saddles and their ends with a learned potential, and not DFT (93 atoms): 129 s on one shared H100.", "first guesses at the step's saddles with the learned potential PET-MAD and D3(BJ) (90 atoms): 350 s on 16 vCPUs (AMD EPYC).", "relaxations with a learned potential, and not DFT (81 atoms): 16 s on one shared H100.", "checks of the proposed structures with the learned potential PET-MAD and D3(BJ) (90 atoms): 74 s on 8 vCPUs (AMD EPYC).", "search for adsorbed complexes with the learned potential PET-MAD and D3(BJ), 2 runs (93 atoms): 771 to 859 s each on 16 vCPUs (AMD EPYC).", "single points of a molecule or a capped cluster in HSE06-D3(BJ), ωB97M-V, r²SCAN+rVV10, in a triple-zeta basis, in PySCF, 5 runs (3 to 20 atoms): 11 to 182 s each on 8 vCPUs (AMD EPYC, Intel Xeon).", "CCSD(T) of a molecule or a capped cluster in a triple-zeta basis, with MP2 in a quadruple-zeta one, in PySCF (20 atoms): 649 s on 16 vCPUs (AMD EPYC).", "CCSD(T) of a molecule or a capped cluster in a triple-zeta basis, with MP2 in a quadruple-zeta one, in PySCF, 4 runs (3 to 14 atoms): 6 to 109 s each on 8 vCPUs (AMD EPYC).", "single points of a molecule or a capped cluster in HSE06-D3(BJ), ωB97M-V, r²SCAN+rVV10, in a triple-zeta basis, in PySCF, 5 runs (26 atoms): 149 to 209 s each on 16 vCPUs (AMD EPYC).", "CCSD(T) of a molecule or a capped cluster in a triple-zeta basis, with MP2 in a quadruple-zeta one, in PySCF, in which at least one calculation stopped for want of memory, 5 runs (26 atoms): 72 to 107 s each on 16 vCPUs (AMD EPYC, Intel Xeon).", "CCSD(T) of a molecule or a capped cluster in a triple-zeta basis, with MP2 in a quadruple-zeta one, in PySCF, 5 runs (26 atoms): 1,146 to 2,208 s each on 32 vCPUs (AMD EPYC)."]}